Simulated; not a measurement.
{"formula": "AgNiF3", "space_group": "Cmcm", "property": "magnetic ordering temperature, exchange couplings and magnons", "method": {"name": "r²SCAN+U (U = 2.4 eV on Ni) fit to collinear orders' energies, with a classical Monte Carlo", "program": "The DFT code and UppASD 6.0.2", "known_error": "On oxides and fluorides with a U it was mostly too low, and came within a quarter of the measured ordering temperature for 7 of 9 in our first test but only 1 of 11 in a second, where it gave 0.1 to 2 times the measured one, and it was far too high for a ferromagnetic iodide."}, "notes": ["These values belong to the calculated collinear order, which may well not be the real one, and another order would have others.", "The couplings are from the energies of collinear orders, with the relaxed crystal held. 14 runs were made, in cells of up to 20 atoms. The k-meshes have 40 to 96 points.", "The model leaves out anisotropy, which can hold a collinear order against a small gain.", "The Curie–Weiss temperature is much rougher than an ordering temperature, and can have the wrong sign where couplings compete.", "A coupling's neighbours are the number of such pairs that an atom of its first site has, on average.", "With the same couplings, quantum spins S would have mean-field and Curie–Weiss temperatures (S + 1)/S times as large as these classical ones.", "With a U the couplings and magnons may still be too strong. Classical spins order too low, which can hide that in the temperature.", "The remaining notes are on the crystal's structure and ground state.", "In our tests on five chlorides and bromides, the gap in r²SCAN with a U was up to 1.5 eV too narrow. We have tested no fluoride, whose gap may be several eV too narrow.", "r²SCAN+U can choose the wrong magnetic order, or give one to a crystal that really has none."], "caution": "Some of these results are doubtful; see the notes after them.", "structure": {"cell": {"a": 3.009, "b": 10.575, "c": 7.586}, "sites": [["Ag", "4c", 0, 0.2548, 0.25], ["Ni", "4a", 0, 0, 0], ["F", "4c", 0, 0.9455, 0.25], ["F", "8f", 0, 0.3755, 0.5436]], "relaxed_in": "r²SCAN+U (U = 2.4 eV on Ni)", "starting_structure": "a calculated one from the Materials Project"}, "values": {"neel_temperature_K": null, "mean_field_temperature_K": null, "curie_weiss_temperature_K": -46, "model_keeps_the_order": false, "magnon_bandwidth_meV": null, "mean_spins_with_what_they_induce_μB": {"Ni": 2.0}, "chief_couplings": [{"pair": "Ni–Ni", "distance_Å": 3.01, "neighbours": 2, "spins": "parallel", "J_meV": 1.21}, {"pair": "Ni–Ni", "distance_Å": 3.79, "neighbours": 2, "spins": "opposed", "J_meV": -7.05}, {"pair": "Ni–Ni", "distance_Å": 4.84, "neighbours": 4, "spins": "opposed", "J_meV": -0.03}, {"pair": "Ni–Ni", "distance_Å": 5.5, "neighbours": 4, "spins": "parallel", "J_meV": -0.04}, {"pair": "Ni–Ni", "distance_Å": 6.68, "neighbours": 8, "spins": "opposed", "J_meV": -0.01}]}, "ground_state": {"method": "r²SCAN+U", "program": "dft", "energy_above_hull_meV_per_atom": 7, "magnetic_order": "antiferromagnetic"}, "notes_on_the_results": {"notes": ["They are fitted to E = −Σ J e·e over pairs of unit vectors, so a positive J favours parallel spins. There are 5 couplings, out to 6.7 Å, which take in those of longer bonds. The fit has no separate term for one bond within that reach. The fit misses the energies by 0.01 meV per spin, where those energies span 17 meV per spin.", "All of one atom's couplings add up to: Ni +16.5 meV. In such a sum each counts as positive where it favours this order. In the model, parallel spins lie 14 meV per spin above this order, with the structure held.", "Cooled in UppASD, the model ends in another collinear order, 0.11 meV per spin below this order. That gain is 1.4% of the cooled state's energy. In that state the Ni–Ni pairs at 5.50 Å that are parallel in this order have a mean cosine of −1.00, and the Ni–Ni pairs at 6.68 Å that are opposed in this order have a mean cosine of +1.00.", "In a classical Monte Carlo (UppASD) the cooled state orders at 26 K, against 65 K in mean field. Since that state isn't the collinear order that was calculated, neither of its temperatures is given as a value. In one direction its order has next to no stiffness, since its layers or chains are hardly coupled or since couplings cancel, and a lone layer or chain of such spins never quite orders. So the Monte Carlo's figure is only an estimate: the temperature at which the order spreads across the finite sample that was simulated, or across one of its layers. Whether and where the real crystal orders would depend on its anisotropy and on quantum fluctuations, which are left out.", "The remaining notes are on the crystal's structure and ground state.", "The crystal lies 7 meV per atom above another structure of this formula, one from our own calculations in space group Pnma."]}, "run_times": {"this_property": ["r²SCAN+U single point, 14 runs (spin-polarised): from 16 s (10 atoms, 96 k-points) to 45 s (20 atoms, 48 k-points) on 4 vCPUs (AMD EPYC), summing to 6.5 min.", "UppASD, classical Heisenberg Monte Carlo temperature scan with the model's ground state (2 spins and 20 couplings per cell, supercells of some thousands of spins): 37 s on 16 vCPUs (Intel Xeon).", "Together these used 36 vCPU-minutes."]}}